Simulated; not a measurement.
{"formula": "BiGaSnO5", "space_group": "C2/c", "property": "refractive index and optical absorption", "method": {"name": "r²SCAN by independent particles, moved to HSE06's gap, without excitons, local fields, phonons or spin–orbit coupling", "program": "dft", "known_error": "In our tests on 54 crystals with direct gaps over 1.2 eV, it missed the refractive index measured below the gap by 3% on average, while Abbe numbers were about a quarter too high, and absorption near the edge was often only half the measured."}, "notes": ["If p, d or f levels of Bi form a band edge, spin–orbit coupling mixes them, which can brighten a weak or forbidden transition, though not one that parity forbids, and can shrink the spread between polarisations.", "The onsets share the error of HSE06's gap. In our tests on 56 compounds of Tl, Pb or Bi, HSE06 without spin–orbit coupling missed the measured gap by 0.5 eV on average, and was usually too wide.", "The remaining notes are on the crystal's structure and ground state.", "With spin–orbit coupling a gap in r²SCAN is usually too narrow, so it needn't be nearer the real one than the gap without."], "caution": "Some of these results are doubtful; see the notes after them.", "values": {"refractive_index_at_long_wavelengths": 2.13, "electronic_permittivity": 4.52, "refractive_index_at_589_nm": 2.2, "refractive_index_at_589_nm_by_polarisation": {"at 29° from a": 2.16, "at 52° from c": 2.22, "along b": 2.23}, "birefringence_at_long_wavelengths": 0.075, "birefringence_at_589_nm": 0.071, "abbe_number": 20, "onset_of_direct_absorption_at_1_per_μm_eV": 3.77, "onset_above_band_gap_eV": 0.62, "onset_of_direct_absorption_at_10_per_μm_eV": 4.03, "direct_absorption_at_589_nm_per_μm": 0, "efficiency_of_an_ideal_solar_cell_0.5_μm_thick_by_direct_absorption_percent": 0.7}, "structure": {"cell": {"a": 6.805, "b": 9.292, "c": 7.356, "beta": 113.64}, "sites": [["Bi", "4e", 0, 0.3271, 0.25], ["Ga", "4e", 0, 0.6787, 0.25], ["Sn", "4a", 0, 0, 0], ["O", "4e", 0, 0.086, 0.25], ["O", "8f", 0.111, 0.2085, 0.6067], ["O", "8f", 0.1865, 0.4462, 0.9302]], "relaxed_in": "r²SCAN", "starting_structure": "a calculated one from the Alexandria database"}, "ground_state": {"method": "r²SCAN", "program": "dft", "energy_above_hull_meV_per_atom": 61, "magnetic_order": "none"}, "notes_on_the_results": {"notes": ["Every transition is moved up by 0.72 eV, which makes the least direct gap 3.16 eV, as in HSE06. That is also its band gap.", "The transition across r²SCAN's least direct gap, at Γ, is forbidden or nearly so: its Kane energy 2|p|²/m is under 0.01 eV. The first transition at that point whose mean Kane energy is 1 eV or more lies 1.79 eV higher.", "Direct absorption that is under 1 per μm, but can still matter in a thick piece, begins at the least direct gap of 3.16 eV.", "Some polarisation reaches 1 per μm at 3.64 eV, and at 3.93 eV all of them do, a spread of 0.29 eV. The first polarisation lies along b and the last at 47° from c, 90° apart.", "Up to 10 eV, the mean ε₂, smoothed, has peaks of 5.5 at 7.1 eV and 4.6 at 7.9 eV.", "Sunlight (AM1.5G) offers 1.2 mA/cm² above the band gap of 3.16 eV, of which a film 500 nm thick on a mirror, with no reflection at its front, absorbs 0.3. With only the radiative loss of a perfect absorber with that gap, a film's efficiency would be 0.7%.", "Spin–orbit coupling, which is left out, narrows the least direct gap by 0.42 eV, and may move the onsets by as much. The Abbe number would be lower, with the edge so near to blue light. A solar cell's efficiency could be far from this one.", "The remaining notes are on the crystal's structure and ground state.", "Without spin–orbit coupling, a wide gap in r²SCAN of an oxide of Bi is typically within about 10% of the measured edge of absorption."]}, "run_times": {"this_property": ["HSE06 single point with band energies (16 atoms, 45 k-points, bands at 5 k-points): 33 s on 16 vCPUs (AMD EPYC).", "r²SCAN single point with independent-particle optics, 2 runs (16 atoms, 84 k-points): 21 s (1 k-point for the optics, 23 empty bands) and 5.6 min (47 empty bands) on 4 vCPUs (AMD EPYC).", "Together these used 33 vCPU-minutes."]}}